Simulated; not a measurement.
{"formula": "Au4In2Ge", "space_group": "P-1", "property": "relaxed structure and formation energy", "method": {"name": "r²SCAN", "program": "dft", "known_error": "On alloys and other crystals with few anions or none in our tests, it missed measured formation enthalpies by 0.05 eV per atom and volumes by 1.5% on average. Its competing phases and elements may have used any of our builds. Put on one zero, their energies agreed within 0.13 meV per atom in nine of ten, but about one magnetic run in fifty ended in another state."}, "notes": ["The values with spin–orbit coupling rest on a further run, with no atom moved. All the others leave it out.", "The hull is built from a list of measured and predicted phases of these elements, in the same method. Most of those were relaxed by a learned potential and then loosely by DFT, which in a few left the potential's cell as it was.", "In our tests the cohesive energies of 22 transition metals missed by 0.4 eV per atom on average, and a compound carries its elements' errors in proportion.", "The states at the Fermi level are averaged over about 0.1 eV.", "A label such as Au1 counts that element's sites, in the structure's order.", "The formation energy is relative to fcc Au, tetragonal In and diamond Ge.", "Our list of phases has no other structure of this formula, so none was compared."], "structure": {"cell": {"a": 6.143, "b": 6.955, "c": 6.944, "alpha": 84.72, "beta": 89.4, "gamma": 87.13}, "sites": [["Au", "2i", 0.0132, 0.3302, 0.389], ["Au", "2i", 0.1848, 0.9092, 0.8932], ["Au", "2i", 0.318, 0.5054, 0.8651], ["Au", "2i", 0.404, 0.8165, 0.5502], ["In", "2i", 0.2349, 0.6604, 0.2335], ["In", "2i", 0.3072, 0.1737, 0.134], ["Ge", "2i", 0.2679, 0.2179, 0.6651]], "relaxed_in": "r²SCAN", "before_relaxation": {"source": "a calculated one from the Alexandria database", "space_group": "P-1", "cell": {"a": 6.208, "b": 6.953, "c": 7.119, "alpha": 85.05, "beta": 89.61, "gamma": 85.43}, "sites": [["Au", "2i", 0.0161, 0.3277, 0.3869], ["Au", "2i", 0.1786, 0.9109, 0.8934], ["Au", "2i", 0.3219, 0.5044, 0.8642], ["Au", "2i", 0.3948, 0.8202, 0.549], ["In", "2i", 0.2273, 0.662, 0.2342], ["In", "2i", 0.3173, 0.1733, 0.1323], ["Ge", "2i", 0.2724, 0.215, 0.6627]]}}, "values": {"formation_energy_eV_per_atom": -0.1, "energy_above_hull_meV_per_atom": 60, "cohesive_energy_eV_per_atom": 3.3, "band_gap_eV": 0.0, "states_at_fermi_level_per_eV_per_atom": 0.34, "unenhanced_sommerfeld_coefficient_mJ_per_K2_per_mol_of_atoms": 0.79, "density_g_per_cm3": 12.27, "volume_Å3_per_atom": 21.08, "magnetic_order": "none", "formation_energy_with_spin_orbit_eV_per_atom": -0.106, "band_gap_with_spin_orbit_eV": 0.0, "states_at_fermi_level_with_spin_orbit_per_eV_per_atom": 0.34, "dimensions_of_bonding": 3, "is_polar": false, "nearest_neighbours_Å": {"Au–Ge": 2.51, "Au–In": 2.73}, "neighbours": {"Au1": "1 Ge at 2.53 Å, 3 In (1 at 2.77, 1 at 2.85 and 1 at 3.02 Å) and 4 Au at 2.82 to 2.99 Å", "Au2 and Au3": "1 Ge at 2.57 to 2.62 Å, 4 In at 2.73 to 3.29 Å and 4 Au at 2.83 to 2.99 Å", "Au4": "2 Ge at 2.51 and 3.05 Å, 2 In at 2.77 and 2.84 Å and 4 Au at 2.82 to 2.99 Å", "In1": "6 Au at 2.77 to 3.02 Å and 2 Ge at 3.25 and 3.31 Å", "In2": "7 Au at 2.73 to 3.29 Å and 1 Ge at 3.25 Å", "Ge": "5 Au (4 at 2.51 to 2.62 and 1 at 3.05 Å) and 3 In (2 at 3.25 and 1 at 3.31 Å)"}, "shortest_distances_of_other_pairs_Å": {"In–In": 3.52}, "lowest_mixture_of_other_formulas": [{"formula": "Au10In3", "space_group": "P6_3/m", "share_of_atoms": 0.531, "formation_energy_eV_per_atom": -0.131, "structure_is_from": "the Materials Project"}, {"formula": "AuIn", "space_group": "Cmcm", "share_of_atoms": 0.327, "formation_energy_eV_per_atom": -0.28, "structure_is_from": "our own calculations"}, {"formula": "Ge", "share_of_atoms": 0.143}], "energy_above_that_mixture_meV_per_atom": 60}, "notes_on_the_results": {"notes": ["DFT reaches this structure both by itself and after a learned potential has taken the relaxation's first steps. No distortion of lower symmetry was looked for, except any that an order of spins or orbitals brings, so the crystal may be unstable against one.", "No lower state came from starting with parallel spins."]}, "run_times": {"relaxation_and_ground_state": ["The learned potential PET-MAD, first guess at the structure, which DFT may not use (14 atoms): 24 s on 4 vCPUs (AMD EPYC).", "r²SCAN single point, 6 runs (14 atoms): from 6 s (36 k-points, spin-polarised) to 29 s (320 k-points) on 16 vCPUs, summing to 86 s.", "r²SCAN relaxation, 5 runs (14 atoms): from 19 s (144 k-points, 6 steps) to 91 s (320 k-points, 6 steps) on 16 vCPUs, summing to 3.7 min.", "r²SCAN single point with band energies (14 atoms, 168 k-points, bands at 388 k-points): 22 s on 16 vCPUs (AMD EPYC).", "r²SCAN single point with density of states (14 atoms, 72 k-points, 576-point k-mesh for the density of states): 10 s on 16 vCPUs (AMD EPYC).", "r²SCAN+SOC single point with density of states (14 atoms, 72 k-points, 576-point k-mesh for the density of states): 72 s on 16 vCPUs (AMD EPYC).", "Together these used 1.8 vCPU-hours."]}}